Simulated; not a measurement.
{"formula": "Sc2Zr4Ga3C3", "space_group": "C2/c", "property": "plasma frequency and Fermi velocity", "method": {"name": "r²SCAN", "program": "The DFT code and BoltzTraP2 26.3.1", "known_error": "In our tests on 28 metals, its plasma frequencies missed the measured ones by 13% in the median and were mostly too high, most of all in the magnets Fe and FeSn, at 1.7 and 2.6 times the measured."}, "notes": ["BoltzTraP2 interpolated the bands from 3302 irreducible k-points. The sums over the Fermi surface are at 300 K, without spin–orbit coupling. The plasma frequency is Drude's, unscreened. All electrons are taken to have one mean free path λ, which isn't calculated. Correlations that make electrons heavier are left out."], "values": {"plasma_frequency_eV": 2.74, "rms_fermi_velocity_1e5_m_per_s": 3.9, "resistivity_times_mean_free_path_1e-16_ohm_m2": 26.0, "lowest_plasma_frequency_eV": 1.55, "highest_plasma_frequency_eV": 3.26, "resistivity_times_mean_free_path_along_best_axis_1e-16_ohm_m2": 18.7, "resistivity_times_mean_free_path_along_worst_axis_1e-16_ohm_m2": 75.5}, "structure": {"cell": {"a": 9.974, "b": 5.757, "c": 14.706, "beta": 103.21}, "sites": [["Sc", "8f", 0.0506, 0.082, 0.9065], ["Zr", "8f", 0.1122, 0.4135, 0.0863], ["Zr", "8f", 0.2225, 0.4179, 0.4136], ["Ga", "4e", 0, 0.4988, 0.25], ["Ga", "8f", 0.207, 0.1233, 0.2505], ["C", "4c", 0.25, 0.25, 0], ["C", "8f", 0.0838, 0.2514, 0.5001]], "relaxed_in": "r²SCAN", "starting_structure": "a calculated one from the Open Quantum Materials Database"}, "ground_state": {"method": "r²SCAN", "program": "dft", "energy_above_hull_meV_per_atom": 76, "magnetic_order": "none"}, "notes_on_the_results": {"notes": ["The plasma frequency is 3.26 eV at 5° from a, 3.08 along b and 1.55 at 5° from the normal to the ab plane, with a root mean square of 2.74. On their own k-mesh, these sums have 0.32 states per eV and atom at the Fermi level.", "The resistivity times λ is 18.7 × 10⁻¹⁶ Ω m² at 5° from a, 20.5 along b and 75.5 at 5° from the normal to the ab plane, with a harmonic mean of 26.0."]}, "run_times": {"this_property": ["r²SCAN single point with band energies, 13 runs (24 atoms, 120 k-points): from 26 s (bands at 57 k-points) to 2.6 min (bands at 558 k-points) on 16 vCPUs (Intel Xeon), summing to 23 min.", "BoltzTraP2, band interpolation and Boltzmann transport, 4 runs (24 atoms, 8 bands): from 3 s (57 irreducible k-points) to 8 s (1,116 irreducible k-points) on 4 vCPUs (AMD EPYC), summing to 18 s.", "BoltzTraP2, band interpolation and Boltzmann transport (24 atoms, 8 bands, 3,302 irreducible k-points): 26 s on 32 vCPUs (Intel Xeon).", "Together these used 6.3 vCPU-hours."]}}